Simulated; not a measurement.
{"formula": "YAg3Sc2Te6", "space_group": "C2/m", "property": "effective masses", "method": {"name": "r²SCAN+rVV10 without spin–orbit coupling or phonons, as the bare bands' conductivity masses, averaged over each edge's carriers at 300 K", "program": "The DFT code and BoltzTraP2 26.3.1", "known_error": "In our tests against HSE06 with spin–orbit coupling, r²SCAN's mean masses were 8% off for the electrons of 12 semiconductors and 13% off for the holes of nine, which were mostly too light."}, "notes": ["A carrier's mass is the harmonic mean over directions.", "The distance to the next band is the least at one k-point, among the states within 0.1 eV of the edge.", "Spin–orbit coupling on its heavy atoms can change the masses markedly.", "Coordinates of k are in the reciprocal axes of the conventional cell.", "The remaining notes are on the crystal's structure and ground state.", "r²SCAN+rVV10 puts Cu's and Ag's filled d levels too high, so such a compound's gap is typically 0.6 to 1.1 eV too narrow, and can close.", "With spin–orbit coupling a gap in r²SCAN+rVV10 is usually too narrow, so it needn't be nearer the real one than the gap without."], "structure": {"cell": {"a": 7.364, "b": 12.762, "c": 7.355, "beta": 109.26}, "sites": [["Ag", "2a", 0, 0, 0], ["Ag", "4g", 0, 0.3398, 0], ["Y", "2d", 0, 0.5, 0.5], ["Sc", "4h", 0, 0.1679, 0.5], ["Te", "4i", 0.2351, 0, 0.7462], ["Te", "8j", 0.246, 0.1729, 0.2541]], "relaxed_in": "r²SCAN+rVV10", "starting_structure": "a calculated one from the Alexandria database"}, "values": {"electron_mass_mₑ": 0.77, "electron_masses_by_direction_mₑ": {"at 14° from [101]": 0.64, "at 14° from [10−1]": 0.85, "along b": 0.88}, "electron_density_of_states_mass_mₑ": 1.4, "effective_density_of_conduction_states_at_300_K_per_cm3": 4.3e+19, "conduction_bottom_at": "zone-boundary point k = (0, 1, 0)", "distance_to_the_next_conduction_band_eV": 0.24, "hole_mass_mₑ": 0.28, "hole_masses_by_direction_mₑ": {"at 5° from a": 0.19, "along b": 0.23, "at 5° from the normal to the ab plane": 0.78}, "hole_density_of_states_mass_mₑ": 0.5, "effective_density_of_valence_states_at_300_K_per_cm3": 9e+18, "valence_top_at": "zone-boundary point k = (0, 0, 0.5)", "distance_to_the_next_valence_band_eV": 0.0}, "ground_state": {"method": "r²SCAN+rVV10", "program": "dft", "energy_above_hull_meV_per_atom": 65, "magnetic_order": "none"}, "run_times": {"this_property": ["r²SCAN+rVV10 single point with band energies, 6 runs (12 atoms, 80 k-points): from 13 s (bands at 63 k-points) to 32 s (bands at 320 k-points) on 16 vCPUs (AMD EPYC), summing to 2.4 min.", "BoltzTraP2, band interpolation and Boltzmann transport (12 atoms, 5 bands, 700 irreducible k-points): 32 s on 4 vCPUs (AMD EPYC).", "Together these used 40 vCPU-minutes."]}}